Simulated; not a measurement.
{"formula": "Ti3Ru4Al", "space_group": "I4/mmm", "property": "optical response and colour of a metal", "method": {"name": "r²SCAN", "program": "dft", "known_error": "In our tests on 21 metals, its reflectance near 633 nm missed the measured one by 4 percentage points in the median, but by 19 to 28 in copper, TiN and AuAl₂, and in an earlier test by 38 in VN."}, "notes": ["The spectrum is that of independent particles, without local fields or spin–orbit coupling. The free electrons' damping isn't calculated, but taken as 0.1 eV. The transitions between bands are smeared by 0.1 eV, and their lifetimes, which would smooth peaks and dips, are left out.", "A reflectance is a flat surface's at normal incidence, and the colour is that of its mirror reflection in daylight. They and ε are means over polarisations. The film is free-standing and has that mean ε, and the sunlight is AM1.5G. The sphere is far smaller than the wavelength, and a value for a range is a mean over photon energy.", "The lowest plasmon is taken as the first energy at which ε₁ rises through zero with an ε₂ under 2, or under 5 if that zero is sharp. The strongest peak of energy loss can lie far higher. Over 8 eV ε₁ often grazes zero, so the plasmon can be many eV wide, and another zero could have counted. Its energy hasn't been tested against measurement."], "values": {"unscreened_plasma_energy_of_free_electrons_eV": 4.14, "least_unscreened_plasma_energy_over_polarisations_eV": 3.56, "polarisation_of_plasmon_and_onset": "across c", "lowest_plasmon_eV": 16.31, "interband_onset_eV": null, "reflectance_percent": {"450 nm": 58, "550 nm": 59, "633 nm": 56, "650 nm": 56}, "permittivity_at_633_nm": {"ε1": 26, "ε2": 31}, "interband_ε2": {"0.5 eV": 39, "0.75 eV": 21, "1 eV": 9.2, "1.25 eV": 6.0, "1.5 eV": 12, "2 eV": 31, "3 eV": 29, "5 eV": 12}, "colour_CIELAB": {"L*": 81, "a*": -3, "b*": 0, "C*": 3}, "sunlight_absorbed_by_an_opaque_piece_percent": 46, "daylight_through_a_10_nm_film_percent": 11, "width_of_hyperbolic_range_eV": 0.0, "absorption_of_a_small_sphere_in_water_um2_per_um3": {"400 to 700 nm": 6.4, "700 to 1350 nm": 3.0}, "mean_interband_ε2_from_800_to_2500_nm": 14}, "structure": {"cell": {"a": 4.304, "c": 12.192}, "sites": [["Ti", "2a", 0, 0, 0], ["Ti", "4e", 0, 0, 0.2537], ["Ru", "8g", 0, 0.5, 0.1258], ["Al", "2b", 0, 0, 0.5]], "relaxed_in": "r²SCAN", "starting_structure": "a guess, made by putting other elements into another crystal's structure, and relaxing or resizing it with learned potentials"}, "ground_state": {"method": "r²SCAN", "program": "dft", "energy_above_hull_meV_per_atom": 0, "magnetic_order": "none"}, "notes_on_the_results": {"notes": ["The free electrons' plasma energy is 4.14 eV (4.4 across c and 3.6 along c). The plasmon is given for light polarised across c, where the crystal conducts best. That polarisation's ε₁ first rises through zero at 0.95 eV, but with an ε₂ of 8.0 that is too damped to count as a plasmon. The lowest zero that is sharp, or has little loss, is the plasmon at 16.31 eV.", "Up to 8 eV, the mean ε₂ of the transitions between bands has a local peak of 39 at 2.4 eV. For light polarised across c, the ε₂ of the transitions between bands is already over 1 at 0.3 eV, the lowest energy that is looked at, so no onset is given. A clear window, in which it stays under 1 just above the plasmon, is looked for only where the plasmon lies under 5 eV.", "At 633 nm, depending on the polarisation, it reflects 56% across c and 58% along c, a contrast of 2 points.", "Between 0.5 and 5 eV, a small sphere of it in water absorbs with its most prominent peak at 0.93 eV, where its cross-section for each volume is 9.0 μm² per μm³ and ε is −1.8 + 8.5i for the polarisation that absorbs most. By 5 eV that cross-section has risen further, to 39. The sphere's plasmon needs ε₁ near −3.5 and a small ε₂."]}, "run_times": {"this_property": ["r²SCAN single point with independent-particle optics (8 atoms, 512 k-points, 71 empty bands): 13 min on 4 vCPUs (AMD EPYC)."]}}